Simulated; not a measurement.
{"formula": "GdFeSb3", "space_group": "Pbcm", "property": "electric field gradients and quadrupole couplings", "method": {"name": "r²SCAN", "program": "dft", "known_error": "In our tests on 74 crystals, none a known magnet or with a U, 83 quadrupole couplings lay typically 10% from the measured ones, but small ones can be far off, and in four salts with nearly degenerate d orbitals Fe's Mössbauer splittings were mostly 1.6 to 3 times too large."}, "notes": ["The gradients are for atoms at rest. Vzz is the tensor's principal value of largest size. A coupling is the size of eQVzz/h, for the isotope's tabulated quadrupole moment Q (Stone, IAEA, INDC(NDS)-0833, 2021). A site's number counts its element's sites in the structure's order.", "Spin–orbit coupling is left out, which can move the gradients at and beside Gd and Sb. In our tests it moved some heavy elements' by next to nothing, and Bi's in Bi₂Se₃ by over half.", "The gradient at Gd1 and Gd2 is less sure than the known error says: in our tests on three metals, Gd's was 0.4 to 1.6 times the measured one.", "The gradients are those of the magnetic state, whose order, uneven filling of the orbitals or slight distortion can give a site a gradient or an asymmetry that the structure's symmetry forbids. Where it makes a site's atoms differ, the largest is given. An NQR line leaves out the hyperfine field of that order, which would split it.", "The remaining notes are on the crystal's structure and ground state.", "r²SCAN puts the magnetic metals Cr, Fe and Co too low in energy beside many of their compounds, so one that has been made can seem unstable, most of all where that element is among its competing phases.", "r²SCAN can give a metal moments that are too large, or that the real one lacks, and can choose the wrong order."], "caution": "Some of these results are doubtful; see the notes after them.", "values": {"sites": {"Gd1": {"Vzz_1e21_V_per_m2": -3.04, "asymmetry": 0.14, "isotope": "155Gd", "quadrupole_coupling_size_MHz": 93.2, "highest_NQR_line_MHz": 46.8}, "Gd2": {"Vzz_1e21_V_per_m2": -7.63, "asymmetry": 0.95, "isotope": "155Gd", "quadrupole_coupling_size_MHz": 234, "highest_NQR_line_MHz": 134}, "Fe": {"Vzz_1e21_V_per_m2": -3.87, "asymmetry": 0.43}, "Sb1": {"Vzz_1e21_V_per_m2": 6.17, "asymmetry": 0.2, "Vzz_axis": "at 59° to its shortest bond (to Fe)", "isotope": "121Sb", "quadrupole_coupling_size_MHz": 80.9, "highest_NQR_line_MHz": 24.1}, "Sb2": {"Vzz_1e21_V_per_m2": 17.4, "asymmetry": 0.4, "Vzz_axis": "along a", "isotope": "121Sb", "quadrupole_coupling_size_MHz": 228, "highest_NQR_line_MHz": 66.4}, "Sb3": {"Vzz_1e21_V_per_m2": 24.0, "asymmetry": 0.29, "Vzz_axis": "at 90° to its shortest bond (to Fe)", "isotope": "121Sb", "quadrupole_coupling_size_MHz": 316, "highest_NQR_line_MHz": 93.2}, "Sb4": {"Vzz_1e21_V_per_m2": -17.4, "asymmetry": 0.44, "Vzz_axis": "at 35° to its shortest bond (to Fe)", "isotope": "121Sb", "quadrupole_coupling_size_MHz": 229, "highest_NQR_line_MHz": 66.3}, "Sb5": {"Vzz_1e21_V_per_m2": -34.9, "asymmetry": 0.04, "Vzz_axis": "along a", "isotope": "121Sb", "quadrupole_coupling_size_MHz": 459, "highest_NQR_line_MHz": 138}}}, "structure": {"cell": {"a": 12.722, "b": 6.245, "c": 12.113}, "sites": [["Gd", "4c", 0.197, 0.25, 0], ["Gd", "4d", 0.1895, 0.7173, 0.25], ["Fe", "8e", 0.3987, 0.5493, 0.6454], ["Sb", "4c", 0.4687, 0.25, 0], ["Sb", "4c", 0.7281, 0.25, 0], ["Sb", "4d", 0.2723, 0.2248, 0.25], ["Sb", "4d", 0.4344, 0.5865, 0.25], ["Sb", "8e", 0.0032, 0.5143, 0.6234]], "relaxed_in": "r²SCAN", "starting_structure": "a measured one from the Crystallography Open Database"}, "ground_state": {"method": "r²SCAN", "program": "dft", "energy_above_hull_meV_per_atom": 58, "magnetic_order": "antiferromagnetic"}, "notes_on_the_results": {"notes": ["By Löwdin's projections, Sb3's p orbital along the axis of Vzz holds 1.08 electrons, and the two across it 1.32 each on average; Sb4's p orbital along the axis of Vzz holds 1.26 electrons, and the two across it 1.09 each on average; Sb5's p orbital along the axis of Vzz holds 1.37 electrons, and the two across it 1.01 each on average. These counts move charge from anions to cations, so they compare only between sites with like neighbours, and to about 0.03 electron. In our tests such counts followed large changes of a gradient, but not always those of about 10%.", "At Gd1, Gd2 and Fe, a coarser mesh of k-points may change the gradient by up to a quarter, or by 0.04 × 10²¹ V/m² where it is small.", "Where the asymmetry is near 1, Vzz's sign and axis say little."]}, "run_times": {"this_property": ["r²SCAN single point with electric field gradients, 2 runs (80 atoms, spin-polarised): 9.1 min (30 k-points) and 77 min (56 k-points) on 32 vCPUs (Intel Xeon).", "r²SCAN single point (80 atoms, 48 k-points, spin-polarised): 33 min on 32 vCPUs (Intel Xeon).", "Together these used 64 vCPU-hours."]}}